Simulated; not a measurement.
{"formula": "ScMg2", "space_group": "I4_1/amd", "property": "Bader charges", "method": {"name": "r²SCAN, with Bader's analysis of the density", "program": "our DFT code", "known_error": "In our tests on over 100 crystals, our DFT code's and VASP's mean charges of an element differed by 0.01 e in the median, and by about 0.3 e at most, in perchlorates, where our DFT code's match a calculation with all the electrons."}, "notes": ["A Bader charge is not an oxidation state: in a salt it's usually smaller, and in an alloy it also counts how the atoms share the space.", "Our own script averages the atoms' charges, and gives any maximum of the density on a bond between two like atoms of a non-metal or metalloid to those atoms.", "Electrons between the atoms, as in an electride, count as an atom's unless the density has a maximum there."], "caution": "The crystal's structure or ground state is in some doubt; see the notes after the results.", "values": {"mean_charges_e": {"Sc": 0.6, "Mg": -0.3}, "mean_basin_volumes_Å3": {"Sc": 20.9, "Mg": 24.4}}, "structure": {"origin_choice": 2, "cell": {"a": 4.515, "c": 27.33}, "sites": [["Sc", "8e", 0, 0.25, 0.2922], ["Mg", "8e", 0, 0.25, 0.1263], ["Mg", "8e", 0, 0.25, 0.7916]], "relaxed_in": "r²SCAN", "starting_structure": "a calculated one from the Alexandria database"}, "ground_state": {"method": "r²SCAN", "program": "our DFT code", "energy_above_hull_meV_per_atom": 20, "magnetic_order": "antiferromagnetic"}, "notes_on_the_results": {"notes": ["The remaining notes are on the crystal's structure and ground state.", "Another structure of this formula, one built by analogy in space group I4/mmm, lies 14 meV per atom below the crystal.", "DFT often gives a metal weak moments that the real one lacks, so this one's may not be real.", "In its magnetic order, a distortion strains the crystal by up to 0.4% and shifts atoms by up to 0.02 Å, which is averaged out in the structure that is given."]}, "run_times": {"this_property": ["Our DFT code, r²SCAN single point with Bader charges (24 atoms, 200 k-points, spin-polarised): 3.6 min on 16 vCPUs (Intel Xeon)."]}}